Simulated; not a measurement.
{"formula": "Pd2PtAgB", "space_group": "P4/mmm", "property": "plasma frequency and Fermi velocity", "method": {"name": "r²SCAN", "program": "The DFT code and BoltzTraP2 26.3.1", "known_error": "In our tests on 28 metals, its plasma frequencies missed the measured ones by 13% in the median and were mostly too high, most of all in the magnets Fe and FeSn, at 1.7 and 2.6 times the measured."}, "notes": ["BoltzTraP2 interpolated the bands from 1662 irreducible k-points. The sums over the Fermi surface are at 300 K, without spin–orbit coupling. The plasma frequency is Drude's, unscreened. All electrons are taken to have one mean free path λ, which isn't calculated. Correlations that make electrons heavier are left out."], "values": {"plasma_frequency_eV": 2.72, "rms_fermi_velocity_1e5_m_per_s": 6.55, "resistivity_times_mean_free_path_1e-16_ohm_m2": 45.6, "lowest_plasma_frequency_eV": 2.34, "highest_plasma_frequency_eV": 2.89, "resistivity_times_mean_free_path_along_best_axis_1e-16_ohm_m2": 39.6, "resistivity_times_mean_free_path_along_worst_axis_1e-16_ohm_m2": 65.5}, "structure": {"cell": {"a": 4.192, "c": 4.119}, "sites": [["Pd", "2e", 0, 0.5, 0.5], ["Pt", "1a", 0, 0, 0], ["Ag", "1c", 0.5, 0.5, 0], ["B", "1b", 0, 0, 0.5]], "relaxed_in": "r²SCAN", "starting_structure": "a calculated one from the Alexandria database"}, "ground_state": {"method": "r²SCAN", "program": "dft", "energy_above_hull_meV_per_atom": 50, "magnetic_order": "none"}, "notes_on_the_results": {"notes": ["The plasma frequency is 2.89 eV in the ab plane and 2.34 along c, with a root mean square of 2.72. On their own k-mesh, these sums have 0.095 states per eV and atom at the Fermi level.", "The resistivity times λ is 39.6 × 10⁻¹⁶ Ω m² in the ab plane and 65.5 along c, with a harmonic mean of 45.6."]}, "run_times": {"this_property": ["r²SCAN single point with band energies, 5 runs (5 atoms, 588 k-points): from 7 s (bands at 252 k-points) to 19 s (bands at 320 k-points) on 4 vCPUs (AMD EPYC), summing to 67 s.", "r²SCAN single point with band energies, 2 runs (5 atoms, 588 k-points): 10 s (bands at 648 k-points) and 10 s (bands at 1,662 k-points) on 16 vCPUs (AMD EPYC).", "BoltzTraP2, band interpolation and Boltzmann transport, 4 runs (5 atoms, 3 bands): from 6 s (252 irreducible k-points) to 22 s (1,662 irreducible k-points) on 4 vCPUs (AMD EPYC), summing to 43 s.", "Together these used 13 vCPU-minutes."]}}